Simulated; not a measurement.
{"formula": "Sr2CaAg3Sn4", "space_group": "P-4m2", "property": "relaxed structure and formation energy", "method": {"name": "r²SCAN", "program": "dft", "known_error": "On alloys and other crystals with few anions or none in our tests, it missed measured formation enthalpies by 0.05 eV per atom and volumes by 1.5% on average. Its competing phases and elements may have used any of our builds. Put on one zero, their energies agreed within 0.13 meV per atom in nine of ten, but about one magnetic run in fifty ended in another state."}, "notes": ["A learned potential took the relaxation's first steps, and DFT finished it. No distortion of lower symmetry was looked for, except any that an order of spins or orbitals brings, so the crystal may be unstable against one.", "The values with spin–orbit coupling rest on a further run, with no atom moved. All the others leave it out.", "The hull is built from a list of measured and predicted phases of these elements, in the same method. Most of those were relaxed by a learned potential and then loosely by DFT, which in a few left the potential's cell as it was.", "In our tests the cohesive energies of 22 transition metals missed by 0.4 eV per atom on average, and a compound carries its elements' errors in proportion.", "The states at the Fermi level are averaged over about 0.1 eV.", "A label such as Ag1 counts that element's sites, in the structure's order.", "The formation energy is relative to fcc Sr (ferromagnetic in r²SCAN, unlike the real metal; the moments lower that metal by about 8 meV per Sr atom), fcc Ca, fcc Ag and grey Sn.", "Our list of phases has no other structure of this formula, so none was compared.", "r²SCAN puts grey tin, the reference for Sn, about 0.1 eV per atom too far below white tin, the metal (against the real difference in Mehl et al., arXiv:2010.07168). So a metal's formation energy can be about 0.1 eV too high for each Sn atom, as our fit to measured intermetallics also finds, with a wide scatter. That changes its energy above the hull only where elemental Sn is a competing phase."], "structure": {"cell": {"a": 4.573, "c": 13.084}, "sites": [["Sr", "2g", 0, 0.5, 0.2684], ["Ca", "1a", 0, 0, 0], ["Ag", "1b", 0.5, 0.5, 0], ["Ag", "2g", 0, 0.5, 0.635], ["Sn", "1c", 0.5, 0.5, 0.5], ["Sn", "1d", 0, 0, 0.5], ["Sn", "2g", 0, 0.5, 0.8438]], "relaxed_in": "r²SCAN", "before_relaxation": {"source": "a calculated one from the Alexandria database", "space_group": "P-4m2", "cell": {"a": 4.588, "c": 13.247}, "sites": [["Sr", "2g", 0, 0.5, 0.2696], ["Ca", "1a", 0, 0, 0], ["Ag", "1b", 0.5, 0.5, 0], ["Ag", "2g", 0, 0.5, 0.6361], ["Sn", "1c", 0.5, 0.5, 0.5], ["Sn", "1d", 0, 0, 0.5], ["Sn", "2g", 0, 0.5, 0.8438]]}}, "values": {"formation_energy_eV_per_atom": -0.425, "energy_above_hull_meV_per_atom": 103, "cohesive_energy_eV_per_atom": 3.16, "band_gap_eV": 0.0, "states_at_fermi_level_per_eV_per_atom": 0.49, "unenhanced_sommerfeld_coefficient_mJ_per_K2_per_mol_of_atoms": 1.15, "density_g_per_cm3": 6.15, "volume_Å3_per_atom": 27.36, "magnetic_order": "none", "formation_energy_with_spin_orbit_eV_per_atom": -0.427, "band_gap_with_spin_orbit_eV": 0.0, "states_at_fermi_level_with_spin_orbit_per_eV_per_atom": 0.47, "dimensions_of_bonding": 3, "is_polar": false, "nearest_neighbours_Å": {"Ag–Sn": 2.73, "Ca–Sn": 3.07, "Sr–Ag": 3.47}, "neighbours": {"Sr": "6 Ag (4 at 3.47 and 2 at 4.19 Å), 8 Sn (4 at 3.55 and 4 at 3.80 Å) and 2 Ca at 4.19 Å", "Ca": "4 Sn at 3.07 Å, 4 Ag at 3.23 Å and 4 Sr at 4.19 Å", "Ag1": "4 Sn at 3.07 Å, 4 Ca at 3.23 Å and 4 Sr at 4.19 Å", "Ag2": "5 Sn (1 at 2.73 and 4 at 2.89 Å) and 4 Sr at 3.47 Å", "Sn1 and Sn2": "4 Ag at 2.89 Å, 4 Sn at 3.23 Å and 4 Sr at 3.80 Å [distorted cuboctahedron]", "Sn3": "3 Ag (1 at 2.73 and 2 at 3.07 Å), 2 Ca at 3.07 Å and 4 Sr at 3.55 Å"}, "lowest_mixture_of_other_formulas": [{"formula": "CaAgSn", "space_group": "P-6m2", "share_of_atoms": 0.3, "formation_energy_eV_per_atom": -0.564, "structure_is_by_analogy": true}, {"formula": "SrAgSn", "space_group": "Imm2", "share_of_atoms": 0.3, "formation_energy_eV_per_atom": -0.578, "structure_is_by_analogy": true}, {"formula": "SrAg2Sn2", "space_group": "I4/mmm", "share_of_atoms": 0.25, "formation_energy_eV_per_atom": -0.381, "structure_is_from": "the Materials Project"}, {"formula": "SrSn2", "space_group": "P6_3mc", "share_of_atoms": 0.15, "formation_energy_eV_per_atom": -0.604, "structure_is_by_analogy": true}], "energy_above_that_mixture_meV_per_atom": 103}, "notes_on_the_results": {"notes": ["No lower state came from starting with parallel or opposed spins."]}, "run_times": {"relaxation_and_ground_state": ["The learned potential PET-MAD, first guess at the structure, which DFT may not use (10 atoms): 16 s on 4 vCPUs (AMD EPYC).", "r²SCAN single point, 7 runs (10 atoms): from 17 s (128 k-points, light settings) to 50 s (128 k-points, spin-polarised, light settings) on 4 vCPUs (Intel Xeon), summing to 3.8 min.", "r²SCAN single point, 3 runs (20 atoms, 64 k-points, spin-polarised, light settings): 32 to 53 s each on 16 vCPUs (Intel Xeon), summing to 2.2 min.", "r²SCAN relaxation (10 atoms, 128 k-points, 5 steps): 39 s on 4 vCPUs (Intel Xeon).", "r²SCAN relaxation (10 atoms, 324 k-points, 4 steps): 24 s on 16 vCPUs (Intel Xeon).", "r²SCAN single point with band energies (10 atoms, 243 k-points, bands at 103 k-points): 21 s on 16 vCPUs (Intel Xeon).", "r²SCAN single point with density of states (10 atoms, 147 k-points, 1,176-point k-mesh for the density of states): 20 s on 16 vCPUs (Intel Xeon).", "r²SCAN+SOC single point with density of states (10 atoms, 147 k-points, 1,176-point k-mesh for the density of states): 1.9 min on 16 vCPUs (Intel Xeon).", "Together these used 1.7 vCPU-hours."]}}